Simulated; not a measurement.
{"formula": "Sr4AsI5", "space_group": "C2/m", "property": "spin–orbit splittings at the band edges", "method": {"name": "r²SCAN with spin–orbit coupling", "program": "dft", "known_error": "In our tests on 11 semiconductors with no atom heavier than tellurium, r²SCAN's split-off energies were typically 5% under the measured ones (in Carrier and Wei, arXiv:cond-mat/0403409), while its gaps are usually too narrow, and its spin splittings have had only one test against measurement (Sakano et al., arXiv:1205.3005)."}, "notes": ["The bands, and so the gap, were made self-consistent with spin–orbit coupling, with no atom moved.", "The crystal has an inversion, which with time reversal keeps every level twofold, so no band's spins are split.", "Coordinates of k are in the reciprocal axes of the conventional cell.", "The remaining notes are on the crystal's structure and ground state.", "The gap of a halide in r²SCAN+rVV10 is typically 25 to 35% too narrow, by our tests."], "structure": {"cell": {"a": 20.188, "b": 4.631, "c": 9.093, "beta": 104.93}, "sites": [["Sr", "4i", 0.1575, 0, 0.0935], ["Sr", "4i", 0.4973, 0, 0.7695], ["As", "2a", 0, 0, 0], ["I", "2c", 0, 0, 0.5], ["I", "4i", 0.3308, 0, 0.1638], ["I", "4i", 0.329, 0, 0.6499]], "relaxed_in": "r²SCAN+rVV10", "starting_structure": "a calculated one from the Alexandria database"}, "values": {"r²SCAN_gap_without_the_coupling_eV": 2.23, "r²SCAN_gap_with_the_coupling_eV": 2.19, "valence_top_at": "Γ", "conduction_bottom_at": "zone-boundary point k = (1, 0, 0)", "valence_spin_splitting_meV": 0, "valence_spin_splitting_coefficient_α_eV_Å": 0, "conduction_spin_splitting_meV": 0, "conduction_spin_splitting_coefficient_α_eV_Å": 0}, "ground_state": {"method": "r²SCAN+rVV10", "program": "dft", "energy_above_hull_meV_per_atom": 11, "magnetic_order": "none"}, "notes_on_the_results": {"notes": ["Without the coupling, neither edge is a threefold level that lies clear of the other bands, so no split-off energy is given."]}, "run_times": {"this_property": ["r²SCAN single point, 2 runs (10 atoms): 13 s (24 k-points) and 36 s (96 k-points) on 4 vCPUs (Intel Xeon).", "r²SCAN single point with band energies (10 atoms, 24 k-points, bands at 74 k-points): 15 s on 16 vCPUs (Intel Xeon).", "r²SCAN single point with band energies (10 atoms, 24 k-points, bands at 44 k-points): 26 s on 4 vCPUs (Intel Xeon).", "r²SCAN+SOC single point with band energies (10 atoms, 24 k-points, with a search for the band edges over many further k-points): 26 s on 16 vCPUs (Intel Xeon).", "Together these used 16 vCPU-minutes."]}}